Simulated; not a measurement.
{"material": "amorphous Y₀.₇P₀.₃O₁.₈ on SiGe", "family": "amorphous insulators on silicon, germanium and other cubic channels", "design": {"channel": "SiGe", "host": "Y", "guest": "P", "share": 0.3, "nitrogen": 0}, "what": "one cell of amorphous Y₀.₇P₀.₃O₁.₈", "formula": "Y25O65P11", "method": "Quenched from the melt with the learned potential PET-MAD, which also gave the vibrations, and relaxed with its cell in r²SCAN (our DFT code). The gap with vibrations is from one snapshot, so its difference from the gap at rest is noisy. A gap is at Γ. It passes over one filled level for every 20 anions, and up to as many empty ones that are spread over fewer than ten atoms. The optical permittivity is from r²SCAN in VASP.", "check_against_measurements": {"summary": "This method failed its check, against internal photoemission from one group on 12 channels and photoemission from seven groups on silicon. Between channels, a change in the insulator's conduction edge over the channel's valence edge was 0.68 eV off (root mean square), where 0.5 was allowed and predicting no change gives 0.70. A change of insulator was 0.69 eV off for electrons, against 0.64, and 0.87 for holes, against 0.92. Without silica, both were about twice as far off as predicting no change. Against internal photoemission, the conduction edges of insulators other than silica lay 0.5 eV too low on silicon, on average, and 0.5 eV too high on germanium. Barriers for holes were 0.7 eV too high on average, and Al₂O₃'s and HfO₂'s on silicon 0.9 to 2.3 eV too high. Nine of the alloy channels weren't compared, SiGe among them. The channel's gap, which the barrier for electrons subtracts, is unchecked, as are the density, the permittivity and the bonds.", "properties": {}}, "caveats": ["By our own rule, a cell is partly crystallised if its cations' strongest Bragg peak is over half a perfect crystal's. Glassy ones have 0.15 to 0.4 of it, and some lie between.", "The hybrid's gaps of these glasses can miss those of real films by about 2 eV either way. Silica's is 9.9 eV against a measured 8.9 (Afanas'ev and Stesmans, 2000)."], "quench_ps": 13.8, "partly_crystallised": false, "density_g_cm3": 4.163, "optical_permittivity_zz": 3.102, "gap_ev": {"r2scan": 4.983, "hse06": 6.031, "dielectric_dependent_pbe0": 7.452, "dielectric_dependent_pbe0_with_vibrations": 7.318}, "cations": {"P": {"anions_around": 4.0, "median_bond_angstrom": 1.537}, "Y": {"anions_around": 6.68, "median_bond_angstrom": 2.323}}, "largest_force_left_ev_angstrom": 0.026, "structure_from_learned_potential": {"lattice_angstrom": [[11.31, 0.0, 0.0], [0.0, 11.31, 0.0], [0.0, 0.0, 11.31]], "sites_fractional": [["P", 0.2664, 0.9663, 0.8606], ["P", 0.5524, 0.5396, 0.2273], ["O", 0.8613, 0.4157, 0.3106], ["Y", 0.8722, 0.8988, 0.2233], ["Y", 0.1917, 0.5108, 0.0153], ["O", 0.4771, 0.1767, 0.7948], ["O", 0.0708, 0.6175, 0.8902], ["Y", 0.0658, 0.7736, 0.0203], ["O", 0.3104, 0.4169, 0.7465], ["O", 0.7057, 0.5892, 0.7303], ["P", 0.3896, 0.3416, 0.1709], ["O", 0.397, 0.1502, 0.4793], ["O", 0.0083, 0.1259, 0.614], ["Y", 0.385, 0.2624, 0.6507], ["Y", 0.33, 0.9731, 0.5541], ["Y", 0.7793, 0.094, 0.003], ["Y", 0.8878, 0.5306, 0.7767], ["O", 0.7384, 0.9249, 0.0812], ["O", 0.2332, 0.6993, 0.0692], ["O", 0.5718, 0.7129, 0.9237], ["P", 0.7403, 0.0807, 0.4431], ["O", 0.0723, 0.9114, 0.1611], ["O", 0.9983, 0.2107, 0.9642], ["O", 0.6991, 0.2008, 0.8273], ["O", 0.1704, 0.0131, 0.4165], ["O", 0.75, 0.1027, 0.5749], ["O", 0.0013, 0.4268, 0.0367], ["O", 0.2865, 0.6334, 0.6983], ["P", 0.0691, 0.2444, 0.5822], ["O", 0.7978, 0.6082, 0.4601], ["Y", 0.5889, 0.7573, 0.7034], ["Y", 0.5248, 0.2614, 0.3862], ["O", 0.1823, 0.5103, 0.209], ["Y", 0.4118, 0.749, 0.0345], ["Y", 0.2463, 0.8931, 0.2631], ["O", 0.4547, 0.4664, 0.1489], ["O", 0.5748, 0.4666, 0.3384], ["O", 0.3518, 0.5683, 0.9049], ["O", 0.2681, 0.085, 0.2024], ["Y", 0.8974, 0.2359, 0.2819], ["Y", 0.1045, 0.7253, 0.7252], ["O", 0.5097, 0.6569, 0.5192], ["O", 0.1691, 0.5256, 0.436], ["O", 0.7207, 0.795, 0.5431], ["Y", 0.8402, 0.2292, 0.6973], ["O", 0.7958, 0.572, 0.9545], ["O", 0.203, 0.231, 0.573], ["O", 0.3825, 0.9088, 0.9065], ["O", 0.0044, 0.5939, 0.307], ["O", 0.4894, 0.552, 0.7373], ["Y", 0.4075, 0.0652, 0.0712], ["O", 0.8975, 0.7283, 0.1193], ["Y", 0.0234, 0.9456, 0.5177], ["Y", 0.6172, 0.524, 0.9025], ["O", 0.7344, 0.7726, 0.3253], ["O", 0.2396, 0.0631, 0.9552], ["Y", 0.2131, 0.1978, 0.358], ["O", 0.0256, 0.337, 0.6682], ["O", 0.8702, 0.0392, 0.8253], ["P", 0.3579, 0.5404, 0.7707], ["O", 0.8645, 0.0388, 0.3947], ["O", 0.9915, 0.6041, 0.6361], ["O", 0.7165, 0.2012, 0.3784], ["O", 0.5556, 0.3413, 0.9205], ["O", 0.8264, 0.3004, 0.0739], ["O", 0.2003, 0.7044, 0.3225], ["O", 0.3468, 0.3411, 0.3006], ["P", 0.8693, 0.9082, 0.7931], ["Y", 0.6379, 0.5047, 0.5585], ["Y", 0.8627, 0.5335, 0.1606], ["O", 0.7408, 0.8607, 0.7916], ["O", 0.3657, 0.8462, 0.4072], ["O", 0.6405, 0.0001, 0.4035], ["O", 0.6582, 0.5449, 0.1425], ["O", 0.8988, 0.081, 0.1518], ["O", 0.579, 0.1262, 0.9852], ["O", 0.8068, 0.4009, 0.6098], ["O", 0.2774, 0.0223, 0.7388], ["O", 0.9204, 0.8011, 0.4312], ["O", 0.0781, 0.23, 0.2304], ["Y", 0.7537, 0.7636, 0.983], ["P", 0.5746, 0.2149, 0.8791], ["P", 0.1393, 0.5821, 0.3134], ["Y", 0.9528, 0.4817, 0.4815], ["O", 0.0273, 0.2792, 0.4548], ["O", 0.9232, 0.8355, 0.8965], ["O", 0.4971, 0.6615, 0.2401], ["O", 0.482, 0.2413, 0.1714], ["O", 0.2991, 0.3347, 0.0735], ["O", 0.8765, 0.3545, 0.8621], ["Y", 0.5537, 0.8206, 0.415], ["P", 0.7979, 0.7428, 0.4439], ["O", 0.5216, 0.3503, 0.5544], ["P", 0.9282, 0.324, 0.9847], ["O", 0.9455, 0.877, 0.686], ["Y", 0.0946, 0.1011, 0.0979], ["Y", 0.307, 0.6805, 0.497], ["O", 0.4883, 0.8817, 0.6055], ["O", 0.182, 0.8239, 0.5753], ["O", 0.4113, 0.8963, 0.1525], ["O", 0.1662, 0.8731, 0.8633]]}, "structure_after_r2scan": {"lattice_angstrom": [[11.176, -0.091, -0.34], [-0.091, 11.579, 0.239], [-0.34, 0.239, 11.122]], "sites_fractional": [["P", 0.2728, 0.9692, 0.8641], ["P", 0.5556, 0.5401, 0.2341], ["O", 0.8592, 0.4122, 0.3143], ["Y", 0.8764, 0.8974, 0.2256], ["Y", 0.196, 0.5195, 0.0082], ["O", 0.4503, 0.1854, 0.8537], ["O", 0.0611, 0.6389, 0.8966], ["Y", 0.0805, 0.7742, 0.0367], ["O", 0.3119, 0.4076, 0.7208], ["O", 0.715, 0.5809, 0.7371], ["P", 0.3856, 0.3476, 0.1794], ["O", 0.3949, 0.1448, 0.489], ["O", 0.9995, 0.119, 0.6119], ["Y", 0.3817, 0.2432, 0.6658], ["Y", 0.3382, 0.9643, 0.5591], ["Y", 0.7833, 0.066, 0.9847], ["Y", 0.9039, 0.5355, 0.7998], ["O", 0.7324, 0.9103, 0.0808], ["O", 0.2612, 0.698, 0.0562], ["O", 0.5773, 0.7088, 0.9231], ["P", 0.7316, 0.0789, 0.4236], ["O", 0.0758, 0.9241, 0.1546], ["O", 0.9587, 0.1978, 0.9452], ["O", 0.6737, 0.1823, 0.82], ["O", 0.1687, 0.015, 0.4173], ["O", 0.7261, 0.1146, 0.5533], ["O", 0.0341, 0.4079, 0.9467], ["O", 0.2916, 0.6231, 0.6893], ["P", 0.0602, 0.2354, 0.58], ["O", 0.7925, 0.6099, 0.4729], ["Y", 0.5966, 0.7472, 0.7005], ["Y", 0.5294, 0.2566, 0.4046], ["O", 0.0998, 0.5538, 0.1751], ["Y", 0.4358, 0.766, 0.0494], ["Y", 0.2476, 0.9125, 0.2662], ["O", 0.4487, 0.4727, 0.1574], ["O", 0.5771, 0.4684, 0.351], ["O", 0.3527, 0.5385, 0.8952], ["O", 0.2718, 0.0957, 0.2024], ["Y", 0.895, 0.2409, 0.2681], ["Y", 0.1178, 0.7199, 0.7234], ["O", 0.5061, 0.6589, 0.5196], ["O", 0.1995, 0.5356, 0.3953], ["O", 0.7221, 0.7954, 0.542], ["Y", 0.8206, 0.2252, 0.6905], ["O", 0.8093, 0.5741, 0.9702], ["O", 0.1963, 0.2264, 0.5805], ["O", 0.3955, 0.9262, 0.9205], ["O", 0.9896, 0.6012, 0.3453], ["O", 0.4952, 0.5387, 0.7356], ["Y", 0.4136, 0.0758, 0.0763], ["O", 0.9093, 0.7334, 0.1301], ["Y", 0.0256, 0.9462, 0.5238], ["Y", 0.6263, 0.5227, 0.9096], ["O", 0.736, 0.7726, 0.3237], ["O", 0.2346, 0.0601, 0.9534], ["Y", 0.2121, 0.1976, 0.3624], ["O", 0.0115, 0.3245, 0.6605], ["O", 0.8503, 0.0355, 0.7884], ["P", 0.3615, 0.5233, 0.7601], ["O", 0.8576, 0.033, 0.3966], ["O", 0.002, 0.5896, 0.6459], ["O", 0.7108, 0.1919, 0.3436], ["O", 0.5842, 0.3415, 0.9349], ["O", 0.8704, 0.3419, 0.0802], ["O", 0.1707, 0.7267, 0.2971], ["O", 0.3509, 0.3396, 0.3116], ["P", 0.8796, 0.9081, 0.7947], ["Y", 0.6267, 0.4998, 0.5676], ["Y", 0.8726, 0.536, 0.1704], ["O", 0.7618, 0.8357, 0.7914], ["O", 0.3635, 0.8428, 0.4104], ["O", 0.6298, 0.9973, 0.3854], ["O", 0.6592, 0.5435, 0.1501], ["O", 0.8935, 0.08, 0.1462], ["O", 0.6025, 0.1345, 0.0178], ["O", 0.7849, 0.3854, 0.5878], ["O", 0.2857, 0.0263, 0.7382], ["O", 0.9231, 0.8001, 0.4439], ["O", 0.0779, 0.2303, 0.2214], ["Y", 0.7659, 0.7597, 0.9853], ["P", 0.5769, 0.2161, 0.9039], ["P", 0.1167, 0.6037, 0.3037], ["Y", 0.9345, 0.4682, 0.494], ["O", 0.0228, 0.273, 0.4474], ["O", 0.9317, 0.8814, 0.9256], ["O", 0.5057, 0.6618, 0.242], ["O", 0.4771, 0.2523, 0.1728], ["O", 0.2827, 0.3499, 0.0859], ["O", 0.8374, 0.3558, 0.8518], ["Y", 0.5535, 0.8195, 0.4044], ["P", 0.7987, 0.7409, 0.4493], ["O", 0.5197, 0.3366, 0.5722], ["P", 0.927, 0.325, 0.9599], ["O", 0.9646, 0.8687, 0.7027], ["Y", 0.0903, 0.1076, 0.0888], ["Y", 0.3069, 0.6793, 0.49], ["O", 0.4993, 0.8795, 0.6088], ["O", 0.1864, 0.8234, 0.5744], ["O", 0.4204, 0.9077, 0.1688], ["O", 0.182, 0.8681, 0.8617]]}, "run_times": ["r²SCAN and HSE06 on the channel's crystal in our DFT code (8 atoms): 40 s on 16 vCPUs (AMD EPYC).", "melt, quench and vibrations of the glass with PET-MAD, 6 runs (101 atoms): 1,452 to 2,289 s each on 4 vCPUs (AMD EPYC).", "r²SCAN relaxation of the glass in our DFT code, 6 runs (101 atoms): 129 to 437 s each on 16 vCPUs (AMD EPYC).", "levels of the glass in our DFT code, once with HSE06 and twice with dielectric-dependent PBE0, 6 runs (101 atoms): 184 to 382 s each on 16 vCPUs (AMD EPYC).", "melt and quench of the insulator on the channel with PET-MAD, 10 runs (216 atoms): 576 to 1,354 s each on 16 vCPUs (AMD EPYC, Intel Xeon).", "r²SCAN relaxation of the stack in our DFT code, 10 runs (216 atoms): 161 to 466 s each on 16 vCPUs (AMD EPYC, Intel Xeon)."]}